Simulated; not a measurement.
{"formula": "V2SeS3", "space_group": "C2/m", "property": "one free layer's structure and bands, and the energy to peel it off the crystal", "method": {"name": "r²SCAN+rVV10", "program": "dft", "known_error": "Layers with moments or a Hubbard U are all but untested against measurement, and in our tests of r²SCAN+rVV10 on others its exfoliation energies lay within the wide scatter of measurements for three crystals and 35% under the one measurement for a fourth, and of gapless layers only graphene has been compared, whose work function it put 0.3 eV too low."}, "notes": ["The layer's values leave out spin–orbit coupling.", "The free layer keeps the order of spins that it has within the crystal, and no other was tried.", "r²SCAN can give a metal moments that the real one lacks, so the layer's may be false, and so may the bands that it has with them.", "The shortest contact between the crystal's layers is Se–S.", "The layer was relaxed with about 14 Å of vacuum between its images, keeping its symmetry, and wasn't tested for distortions or unstable vibrations. Its cell is converged to about 0.3% by its stress, with any steps made between relaxations in fixed cells.", "The space group and the ground state are the bulk crystal's, as are the sizes of the errors in the later notes, though their warnings about the method hold for the layer too.", "The remaining notes are on the crystal's structure and ground state.", "Without a U, r²SCAN+rVV10 can turn an insulating sulfide or selenide with moments into a metal, as r²SCAN did GaV₄S₈ in our tests, though most such metals had no gap in HSE06 either.", "r²SCAN+rVV10 can give a metal moments that are too large, or that the real one lacks, and can choose the wrong order."], "caution": "Some of these results are doubtful; see the notes after them.", "structure": {"free_layer": {"layer_group_in_its_standard_setting": "p2_1/m11", "cell": {"a": 3.262, "b": 11.446, "gamma": 90.0}, "columns": ["element", "x", "y", "height_Å", "moment_within_its_sphere_μB"], "atoms": [["V", 0.75, 0.8839, -0.006, 1.08], ["V", 0.75, 0.381, -0.005, 1.02], ["V", 0.25, 0.619, 0.005, 1.02], ["V", 0.25, 0.1161, 0.006, 1.08], ["Se", 0.25, 0.2905, -1.584, -0.14], ["Se", 0.75, 0.7095, 1.584, -0.14], ["S", 0.75, 0.0398, -1.468, -0.1], ["S", 0.75, 0.5445, -1.43, -0.09], ["S", 0.25, 0.7908, -1.334, -0.08], ["S", 0.75, 0.2092, 1.334, -0.08], ["S", 0.25, 0.4555, 1.43, -0.09], ["S", 0.25, 0.9602, 1.468, -0.1]], "relaxed_in": "r²SCAN+rVV10"}, "bulk_crystal": {"cell": {"a": 15.304, "b": 3.262, "c": 11.476, "beta": 127.67}, "sites": [["V", "4i", 0.2517, 0, 0.3841], ["V", "4i", 0.2471, 0, 0.8819], ["Se", "4i", 0.377, 0, 0.8127], ["S", "4i", 0.1298, 0, 0.9435], ["S", "4i", 0.1302, 0, 0.445], ["S", "4i", 0.3621, 0, 0.3009]], "relaxed_in": "r²SCAN+rVV10", "starting_structure": "a calculated one from the Alexandria database"}}, "values": {"exfoliation_energy_meV_per_Å2": 20.7, "exfoliation_energy_meV_per_atom": 65, "exfoliation_energy_from_a_better_stacking_meV_per_Å2": 23.4, "layer_band_gap_eV": 0.0, "layer_states_at_fermi_level_per_eV_per_atom": 0.14, "layer_band_overlap_eV": 0.25, "layer_work_function_eV": 5.61, "layer_magnetic_order": "ferromagnetic", "layer_net_moment_μB_per_formula_unit": 2.04, "layer_thickness_between_outermost_nuclei_Å": 3.17, "layer_strain_when_freed_percent": {"least": -0.3, "greatest": 0.0}, "layer_spacing_in_the_crystal_Å": 6.06, "shortest_contact_between_layers_Å": 3.57}, "ground_state": {"method": "r²SCAN+rVV10", "program": "dft", "energy_above_hull_meV_per_atom": 61, "magnetic_order": "ferromagnetic", "kind_of_order_is_decided_in_this_method": false}, "notes_on_the_results": {"notes": ["By an estimate from runs of rigid layers, the crystal would gain 2.7 meV/Å² by sliding its layers to another stacking.", "The layer's bands overlap only slightly, and the method makes gaps too narrow, so the real layer may have one.", "The remaining notes are on the crystal's structure and ground state.", "The magnetic order is undecided, since the lowest states are too close to rank with confidence."]}, "run_times": {"this_property": ["r²SCAN+rVV10 single point, 11 runs (12 atoms, spin-polarised): from 16 s (85 k-points, cell with vacuum) to 82 s (935 k-points) on 16 vCPUs (AMD EPYC), summing to 12 min.", "r²SCAN+rVV10 relaxation in a fixed cell, 4 runs (12 atoms, 85 k-points, spin-polarised, cell with vacuum): from 22 s to 34 s (both of those: 5 steps) on 16 vCPUs (AMD EPYC), summing to 1.9 min.", "r²SCAN+rVV10 single point with band energies, 4 runs (12 atoms, 85 k-points, spin-polarised, cell with vacuum): from 24 s (bands at 12 k-points) to 40 s (bands at 116 k-points) on 16 vCPUs (AMD EPYC), summing to 1.9 min.", "Together these used 4.1 vCPU-hours."]}}